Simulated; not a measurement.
{"formula": "Y2ScMgO", "space_group": "P4/mmm", "property": "surface energy and work function", "of": {"face": "(1 1 0)", "termination": "half a plane of Y, with ScMgO at 1.72 Å beneath it as cut"}, "method": {"name": "r²SCAN on a slab", "program": "dft", "known_error": "In our r²SCAN tests, work functions were 0.2 eV too low on average and up to 0.7 (37 faces of 16 crystals), and five elements' mean surface energies within 21% of measurement; compounds' are untested."}, "notes": ["The surface stress is rough: in our test on one face of a metal, it went from 0.8 to 1.9 N/m with the mesh and the thickness.", "The cut leaves half of one plane on each side, and a face that ends in a whole plane can have very different values.", "The slab is bare and stoichiometric. A learned potential (PET-OMat) chose its cut and starting positions, from which r²SCAN relaxed it. A reconstruction may have been missed, and no other thickness was tried."], "structure": {"cell": {"a": 4.87, "c": 4.442}, "sites": [["Y", "2e", 0, 0.5, 0.5], ["Sc", "1a", 0, 0, 0], ["Mg", "1c", 0.5, 0.5, 0], ["O", "1b", 0, 0, 0.5]], "relaxed_in": "r²SCAN", "starting_structure": "a calculated one from the Alexandria database", "slab": {"atoms": 50, "thickness_A": 17.2, "surface_cell": {"a": 6.89, "b": 8.88, "gamma": 90.0}}}, "values": {"surface_energy_J_per_m2": 1.35, "work_function_eV": 3.08, "tensile_surface_stress_averaged_over_directions_N_per_m": 1.2, "outer_atoms_move_out_from_slab_middle_A": {"Y": 0.02}}, "ground_state": {"method": "r²SCAN", "program": "dft", "energy_above_hull_meV_per_atom": 35, "magnetic_order": "none"}, "notes_on_the_results": {"notes": ["The cut breaks 13.1 Y–Mg (3.30 Å), 13.1 Y–Sc (3.30 Å), 6.5 Sc–Mg (3.44 Å), 6.5 Y–O (2.44 Å) and 6.5 Y–Y (3.44 Å) bonds per nm², for the two new faces together.", "Another cut of this face gives 1.27 J/m², as the mean of its two sides."]}, "run_times": {"this_property": ["The learned potential PET-OMat, first guess at the structure, which DFT may not use (5 atoms): 6 s on 4 vCPUs (Intel Xeon).", "The learned potential PET-OMat, screening and relaxations of candidate slabs, 3 runs (at most 112 atoms): from 37 s (1 face) to 3.8 min (12 faces) on 16 vCPUs (AMD EPYC), summing to 5.3 min.", "r²SCAN relaxation in a fixed cell, 4 runs (cell with vacuum): from 15 s (15 atoms, 72 k-points, 4 steps) to 2.4 min (25 atoms, 54 k-points, 5 steps) on 16 vCPUs, summing to 4.0 min.", "r²SCAN single point, 5 runs: from 16 s (20 atoms, 144 k-points, cell with vacuum) to 2.2 min (50 atoms, 56 k-points, cell with vacuum) on 16 vCPUs, summing to 4.2 min.", "r²SCAN single point, 3 runs (5 atoms): from 22 s (2,184 k-points) to 34 s (1,976 k-points) on 4 vCPUs (Intel Xeon), summing to 78 s.", "Together these used 3.7 vCPU-hours.", "These runs were for 4 cuts of its faces together."]}}